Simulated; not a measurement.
{"formula": "KSbSe2", "space_group": "P-1", "property": "an insulator's quasiparticle gap, with spin–orbit coupling", "method": {"name": "G₀W₀ with spin–orbit coupling, starting from the crystal as relaxed in r²SCAN+rVV10", "program": "dft", "run_in": "G₀W₀ with spin–orbit coupling", "as_run": ["G₀W₀ from r²SCAN, by the DFT code, on the structure that r²SCAN+rVV10 relaxed in the DFT code, with the screening's full dependence on frequency and without phonons. Each band edge is then moved as spin–orbit coupling moves it in r²SCAN."], "by_quantity": ["band gap, least direct gap: G₀W₀ from r²SCAN, plus r²SCAN's shift by spin–orbit coupling"], "in_general": "One step of many-body perturbation theory corrects the band edges, usually r²SCAN's. With elements beyond Ni, each then moves as spin–orbit coupling moves it in r²SCAN. Excitons and phonons are left out. On 23 heavy-atom crystals it missed measured gaps by 0.2 eV on average and 0.9 at worst, mostly too wide. Beyond those, CsF's was 0.8 too narrow. Copper's filled d levels make gaps about 1 eV too narrow, probably partly because our basis is incomplete. The DFT code calculates the quasiparticle levels, and r²SCAN's with and without the coupling. Our own scripts extrapolate the first in plane waves and k-points, interpolate them onto the crystal's denser bands, and add the coupling's effect.", "caveats": ["No parameter was fitted to measurement, but r²SCAN is G₀W₀'s usual start here because it came nearest to measured gaps in tests, which may have included this crystal."]}, "notes": ["G₀W₀ from r²SCAN, by the DFT code, on the structure that r²SCAN+rVV10 relaxed in the DFT code, with the screening's full dependence on frequency and without phonons. Each band edge is then moved as spin–orbit coupling moves it in r²SCAN."], "caution": "Some of these results are doubtful; see the notes after them.", "values": {"band_gap_by_G₀W₀_plus_r²SCAN's_shift_by_spin–orbit_coupling_in_eV": 2.41, "least_direct_gap_by_G₀W₀_plus_r²SCAN's_shift_by_spin–orbit_coupling_in_eV": 2.45, "excess_of_the_least_direct_gap_over_the_band_gap_by_G₀W₀_plus_r²SCAN's_shift_by_spin–orbit_coupling_in_eV": 0.04}, "structure": {"cell": {"a": 6.435, "b": 6.435, "c": 12.427, "alpha": 99.34, "beta": 99.13, "gamma": 103.32}, "sites": [["K", "2i", 0.063, 0.3236, 0.1538], ["K", "2i", 0.4125, 0.7244, 0.5868], ["Sb", "2i", 0.0772, 0.1989, 0.65], ["Sb", "2i", 0.4897, 0.7742, 0.087], ["Se", "2i", 0.0681, 0.216, 0.4066], ["Se", "2i", 0.1009, 0.2142, 0.8796], ["Se", "2i", 0.4757, 0.8155, 0.8628], ["Se", "2i", 0.493, 0.2524, 0.6753]], "relaxed_in": "r²SCAN+rVV10", "starting_structure": "a measured one from the Crystallography Open Database"}, "notes_on_the_results": {"notes": ["Band gap in G₀W₀, with spin–orbit coupling: 2.41 eV, indirect, from the zone-boundary point k = (0.5, −0.5, 0) to a point near k = (−0.48, 0.2, 0.29). The least direct gap is 2.45 eV, at the zone-boundary point k = (0.5, −0.5, 0). Other k-points, in another valley or along a flat band, lie so near an edge in energy that whether the gap is direct is too close to tell. Taken at face value, the valence band is 0.01 eV lower at the zone-boundary point k = (0.5, 0, 0) than at the zone-boundary point k = (0.5, −0.5, 0), and the conduction band is 0.04 eV higher at the zone-boundary point k = (0.5, −0.5, 0) than at a point near k = (−0.48, 0.2, 0.29). Here k is in the reciprocal axes of the conventional cell. Without the coupling the band gap is 2.45 eV. The steps and the error that follow are of that gap.", "In r²SCAN without rVV10, G₀W₀'s two edge states lie 1.70 eV apart. With bare exact exchange in place of r²SCAN's exchange and correlation they would lie 6.9 eV apart, so screening takes back 4.4 eV. The quasiparticles' weights Z are 0.75 at the top and 0.78 at the bottom.", "Convergence: 16 k-points, with the screening and the empty bands cut off at 100 eV, give an unconverged 2.33 eV. Extrapolating the mesh, from 4 and 16 points, changes that by −0.02 eV. Extrapolating the basis, by runs with harder PAW files and cutoffs of up to 260 eV on a coarser mesh, and by a remainder that is fitted to higher cutoffs in small cells, changes it by +0.13 eV. An edge lies between the mesh's points, where the correction is interpolated. The numerical error is about ±0.07 eV, mostly from the basis."], "on_the_method": {"caveats": ["An edge lies between the mesh's points, where the correction is interpolated. The numerical error is about ±0.07 eV, mostly from the basis."], "uncertainty_of_the_calculation": {"band gap": "0.07 eV"}}}, "run_times": {"this_calculation": ["G₀W₀@r²SCAN quasiparticle energies with their ground state, 3 runs (16 atoms): from 51 s (2 k-points, 1,210 bands, 100 eV screening cutoff) to 90 s (4 k-points, 1,210 bands, 100 eV screening cutoff) on 4 vCPUs (Intel Xeon), summing to 3.8 min.", "G₀W₀@r²SCAN quasiparticle energies with their ground state, 2 runs (16 atoms): 34 s (16 k-points, 1,210 bands, 100 eV screening cutoff) and 56 s (2 k-points, 4,729 bands, 260 eV screening cutoff) on 60 vCPUs (AMD EPYC).", "G₀W₀@r²SCAN quasiparticle energies with their ground state (16 atoms, 2 k-points, 2,452 bands, 165 eV screening cutoff): 30 s on 16 vCPUs (AMD EPYC).", "r²SCAN+rVV10 single point with band energies, 2 runs (16 atoms, 24 k-points): 11 s (bands at 4 k-points) and 15 s (bands at 6 k-points) on 4 vCPUs.", "r²SCAN single point, 2 runs (16 atoms): 10 s (24 k-points) and 1.7 min (100 k-points) on 4 vCPUs (Intel Xeon).", "r²SCAN single point with band energies, 2 runs (16 atoms, 24 k-points): 18 s (bands at 90 k-points) and 21 s (bands at 108 k-points) on 16 vCPUs (Intel Xeon).", "r²SCAN single point with band energies, 2 runs (16 atoms, 24 k-points): 19 s (bands at 4 k-points) and 48 s (bands at 45 k-points) on 4 vCPUs (Intel Xeon Platinum 8488C).", "r²SCAN+SOC single point with band energies (16 atoms, 24 k-points, with a search for the band edges over many further k-points): 4.0 min on 16 vCPUs (Intel Xeon).", "Together these used 3.3 vCPU-hours."]}}